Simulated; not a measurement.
{"formula": "BeAlSiO4(OH)", "space_group": "P2_1/c", "property": "relaxed structure and ground state", "method": {"name": "r²SCAN+D3", "program": "dft", "in_general": "The crystal is relaxed with density functional theory in a plane-wave PAW code, using r²SCAN+D3, with spin. That is r²SCAN, a meta-GGA functional, with the D3(BJ) correction for dispersion forces. DFT starts from a learned potential's guess (PET-MAD or PET-OMat) where that lies near the starting structure, and from the starting structure too where the guess goes far. A few collinear magnetic orders are tried wherever a moment survives, and the relaxation keeps the starting symmetry unless such an order lowers it. All this is at 0 K, for perfectly ordered crystals, without zero-point energy, spin–orbit coupling or a Hubbard U. D3 adds an attraction between pairs of atoms, whose strength goes by their elements and their numbers of neighbours. It is used with Becke–Johnson damping and without its three-body term. D4 has one, but its pair terms differ too, since they depend on charges and have other fitted numbers. In the binding between layers, chains or molecules, that difference outweighed the triples in about half of 38 crystals that we compared. For some elements the pairs' strength can change abruptly with the number of neighbours, which put steps of up to 75 meV per atom in the energies of their measured crystals as we scaled the cells. Such steps turned up with Cr, Mn, Fe, Co, Ni, Ge, Mo, Tc, Ru, Pd, In, Sn, W, Re, Tl and Pb, though seldom with some of them."}, "structure": {"cell": {"a": 4.618, "b": 14.27, "c": 4.765, "beta": 100.22}, "sites": [["Be", "4e", 0.0431, 0.199, 0.3265], ["Al", "4e", 0.4576, 0.5552, 0.2483], ["H", "4e", 0.513, 0.2053, 0.4794], ["Si", "4e", 0.0361, 0.6003, 0.6772], ["O", "4e", 0.0277, 0.7003, 0.8441], ["O", "4e", 0.1512, 0.6227, 0.3783], ["O", "4e", 0.2623, 0.5318, 0.8815], ["O", "4e", 0.2904, 0.0537, 0.8986], ["O", "4e", 0.38, 0.1687, 0.3425]], "relaxed_in": "r²SCAN+D3", "starting_structure": "a measured one from the Crystallography Open Database", "before_relaxation": {"space_group": "P2_1/c", "cell": {"a": 4.634, "b": 14.322, "c": 4.78, "beta": 100.31}, "sites": [["Be", "4e", 0.0429, 0.1994, 0.3259], ["Al", "4e", 0.4571, 0.5553, 0.2488], ["H", "4e", 0.489, 0.198, 0.437], ["Si", "4e", 0.0364, 0.6003, 0.6775], ["O", "4e", 0.0248, 0.6998, 0.8431], ["O", "4e", 0.1521, 0.623, 0.38], ["O", "4e", 0.263, 0.5324, 0.8818], ["O", "4e", 0.2887, 0.0531, 0.8994], ["O", "4e", 0.3794, 0.168, 0.3404]]}}, "values": {"volume_Å3_per_atom": 8.58, "density_g_per_cm3": 3.12, "formation_energy_eV_per_atom": -2.815, "band_gap_eV": 6.42, "least_direct_gap_eV": 6.56, "magnetic_order": "none"}, "measured": ["Measured at an unlisted temperature: a = 4.634 Å, b = 14.322 Å, c = 4.780 Å and β = 100.31° (Hazen et al., American Mineralogist 71, 977, 1986; COD 9001014). The relaxed volume is 1.0% smaller. In the measured cell, the relaxed fractional coordinates put every atom but H within 0.02 Å of its measured place, and every H within 0.24 Å. A measured place of H is often rough, above all where it was found with X-rays, which hardly see H and put it too near the atom that it is bonded to."], "notes_on_the_results": {"notes": ["Relaxed BeAlSiO₄(OH): space group P2_1/c, 36 atoms in the primitive cell, 8.58 Å³ per atom, 3.12 g/cm³", "Neighbours: Be has 4 O at 1.60 to 1.66 Å [BeO₄ tetrahedron, angles 104 to 114°]. Al has 6 O at 1.85 to 1.97 Å [AlO₆ octahedron, angles 80 to 99°]. H has 1 O at 0.97 Å, and faces 1 O at 2.14 Å (O–H···O 136°). Si has 4 O (1 at 1.62, 1 at 1.63 and 2 at 1.64 Å) [SiO₄ tetrahedron]. O1 has 1 Si at 1.64 Å and 2 Be at 1.65 and 1.66 Å. O2 has 1 Be at 1.62 Å, 1 Si at 1.64 Å and 1 Al at 1.90 Å. O3 and O4 have 1 Si at 1.62 to 1.63 Å and 2 Al at 1.85 to 1.97 Å. O5 has 1 H at 0.97 Å, 1 Be at 1.60 Å and 1 Al at 1.87 Å. The shortest Be–Si distance is 2.75 Å, Be–Be 2.79 Å, Al–Al 2.84 Å, Be–Al 3.06 Å, Al–Si 3.12 Å and Si–Si 3.31 Å.", "DFT ends in this structure both from the starting structure and from a learned potential's guess.", "Formation energy: −2.815 eV per atom, from hcp Be (space group P6_3/mmc), fcc Al (space group Fm-3m), H₂ molecules, Si (space group Fd-3m) and O₂ molecules.", "Magnetism: no moments survive from a start with parallel spins.", "Band gap (r²SCAN+D3): 6.42 eV, indirect, from the zone-boundary point k = (0, 0, 0.5) to Γ. The least direct gap is 6.56 eV, at Γ. Here k is in the reciprocal axes of the conventional cell."]}, "run_times": {"this_calculation": ["The learned potential PET-MAD, first guess at the structure, which DFT may not use (36 atoms): 20 s on 4 vCPUs (AMD EPYC).", "r²SCAN+D3 single point, 3 runs (36 atoms): from 13 s (30 k-points, spin-polarised) to 20 s (120 k-points) on 16 vCPUs (Intel Xeon), summing to 52 s.", "r²SCAN+D3 relaxation, 2 runs (36 atoms): 9 s (30 k-points, 6 steps) and 9 s (24 k-points, 7 steps) on 16 vCPUs (Intel Xeon).", "r²SCAN+D3 single point with band energies, 2 runs (36 atoms, 30 k-points): 8 s (bands at 20 k-points) and 10 s (bands at 81 k-points) on 16 vCPUs (AMD EPYC).", "s-dftd3, D3 dispersion energies at several volumes (36 atoms): 1 s on 4 vCPUs (AMD EPYC).", "Together these used 25 vCPU-minutes."]}}